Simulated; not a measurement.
{"formula": "LaSiBi", "space_group": "Cmcm", "property": "orbital make-up of the electronic states", "method": {"name": "r²SCAN+rVV10, with Löwdin's projections of the states", "program": "our DFT code", "known_error": "In our tests on 61 crystals, our DFT code and VASP agreed within 0.05 eV on a centre and 1 point on a share nine times in ten, but another choice of orbitals often changes a share by 10 to 60% of itself, and typically moves a centre by 0.1 eV, or by 0.3 for an early metal's d and 0.7 for a metal's p."}, "notes": ["Our DFT code projects the states on free atoms' orbitals, made orthogonal by Löwdin's method, and our own script averages over energy, so counts and shares are approximate.", "A shell's centre is the mean energy of the middle 80% of its filled states, over all its element's atoms, and its marks are the means around their 10% and 90% points. Its count includes its share of the bonds, so a formally empty shell has one too.", "Energies are from the Fermi level, and states are counted down to −12 eV, or −17 for La 5d, Si 3p, Bi 6s and Bi 6p. A shell may have gaps between its marks, so its centre is a mean and needn't be a level. Weight in a distant band can pull a mark far out, and the centre too.", "Densities of states are of both spins, and are converged to about 5%, except beside narrow peaks and in dips. Those at the Fermi level are averaged over about 0.1 eV, so beside a steep edge they take in its tail.", "The rest of the states lies in shells that aren't named, such as most elements' outer s, or in no orbital, as between the atoms. Most metals' empty p shells aren't projected on, so their neighbours' counts and shares take in part of that weight.", "The d shell of La is wide enough to take in part of the neighbours' states, so its weight in the filled states and at the Fermi level can be too high.", "The f shell of La is empty in the free atom, so its count is mixed in from other states, and its weight in the filled states and at the Fermi level depends much on the projection.", "These states are calculated without spin–orbit coupling, which would split Bi 6p."], "structure": {"cell": {"a": 4.372, "b": 17.617, "c": 4.331}, "sites": [["La", "4c", 0, 0.1, 0.25], ["Si", "4c", 0, 0.4697, 0.25], ["Bi", "4c", 0, 0.3181, 0.25]], "relaxed_in": "r²SCAN+rVV10", "starting_structure": "a calculated one from the Alexandria database"}, "values": {"filled_shells": {"La 5d": {"electrons_per_atom": 2.2, "centre_eV": null, "lower_mark_eV": null, "upper_mark_eV": -0.5}, "La 4f": {"electrons_per_atom": 0.2, "centre_eV": -1.46, "lower_mark_eV": -5.4, "upper_mark_eV": -0.2}, "Si 3p": {"electrons_per_atom": 2.7, "centre_eV": null, "lower_mark_eV": null, "upper_mark_eV": -1.2}, "Bi 6s": {"electrons_per_atom": 1.7, "centre_eV": -10.63, "lower_mark_eV": -11.5, "upper_mark_eV": -6.1}, "Bi 6p": {"electrons_per_atom": 3.3, "centre_eV": -2.14, "lower_mark_eV": -4.5, "upper_mark_eV": -0.7}}, "states_at_the_fermi_level_per_eV_per_atom": 0.37, "mean_states_per_eV_per_atom_in_ranges_from_the_fermi_level": {"−1.5 to 0 eV": 0.66, "−0.3 to 0 eV": 0.41, "0 to 0.3 eV": 0.4, "0 to 1.5 eV": 0.51}, "shares_at_the_fermi_level_percent": {"La 5d": 34, "Bi 6p": 32, "Si 3p": 15, "La 4f": 9, "Bi 6s": 1, "the rest": 9}, "states_at_the_fermi_level_per_eV_per_atom_of_its_element": {"La 5d": 0.37, "La 4f": 0.1, "Si 3p": 0.17, "Bi 6s": 0.013, "Bi 6p": 0.35}}, "ground_state": {"method": "r²SCAN+rVV10", "program": "our DFT code", "energy_above_hull_meV_per_atom": 132, "magnetic_order": "none"}, "notes_on_the_results": {"notes": ["Part of La 5d lies far down, among the s bands, which pull its lower mark down to −8.2 eV, and can pull its centre too, which comes out at −2.24 eV, so neither is given as a value.", "Part of Si 3p lies far down, among the s bands, which pull its lower mark down to −8.2 eV, and can pull its centre too, which comes out at −3.42 eV, so neither is given as a value.", "Within 1.5 eV of the Fermi level the density of states, per eV and atom and averaged over about 0.1 eV, is highest (1.26) at −1.25 eV. It stays above half of that from −1.53 to −0.88 eV, which reaches beyond those 1.5 eV. Within 1.5 eV of the Fermi level it is lowest (0.36) at +0.05 eV."]}, "run_times": {"this_property": ["Our DFT code, r²SCAN+rVV10 single point with density of states (6 atoms, 648 k-points, 3,840-point k-mesh for the density of states): 30 s on 16 vCPUs (AMD EPYC)."]}}